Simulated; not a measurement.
{"formula": "C30H30CoN4O10", "space_group": "P-1", "property": "refractive index and optical absorption", "method": {"name": "r²SCAN+rVV10 by independent particles, moved to HSE06's gap, without excitons, local fields, phonons or spin–orbit coupling", "program": "dft", "known_error": "We have no test on magnets, and in our tests on 54 other crystals with direct gaps over 1.2 eV, it missed the refractive index measured below the gap by 3% on average."}, "notes": ["The onsets share the error of HSE06's gap. In our tests on 44 magnetic insulators of 3d metals, HSE06 missed the measured gap, mostly an edge of absorption, by 0.7 eV on average, and was usually too wide.", "Coordinates of k are in the reciprocal axes of the conventional cell.", "The remaining notes are on the crystal's structure and ground state.", "Without a U, the gap in r²SCAN+rVV10 of a compound with moments on an open d shell can be several times too narrow.", "r²SCAN+rVV10 can choose the wrong magnetic order, or give one to a crystal that really has none."], "caution": "Some of these results are doubtful; see the notes after them.", "values": {"refractive_index_at_long_wavelengths": 1.83, "electronic_permittivity": 3.36, "refractive_index_at_589_nm": 1.92, "refractive_index_at_589_nm_by_polarisation": {"at 35° from a": 1.6, "at 44° from b": 1.88, "at 46° from c": 2.24}, "birefringence_at_long_wavelengths": 0.516, "birefringence_at_589_nm": 0.639, "abbe_number": null, "onset_of_direct_absorption_at_1_per_μm_eV": 3.21, "onset_above_band_gap_eV": 0.53, "onset_of_direct_absorption_at_10_per_μm_eV": 3.32, "direct_absorption_at_589_nm_per_μm": 0, "efficiency_of_an_ideal_solar_cell_0.5_μm_thick_by_direct_absorption_percent": 3.8}, "structure": {"cell": {"a": 8.076, "b": 9.095, "c": 9.536, "alpha": 85.56, "beta": 81.01, "gamma": 85.16}, "sites": [["N", "2i", 0.2318, 0.1496, 0.7723], ["N", "2i", 0.2309, 0.5315, 0.01], ["H", "2i", 0.0155, 0.6492, 0.4614], ["H", "2i", 0.1273, 0.121, 0.4481], ["H", "2i", 0.1728, 0.4742, 0.6166], ["H", "2i", 0.1543, 0.8814, 0.3468], ["H", "2i", 0.1709, 0.6293, 0.0458], ["H", "2i", 0.2774, 0.4118, 0.8311], ["H", "2i", 0.2625, 0.5914, 0.2665], ["H", "2i", 0.2867, 0.8561, 0.1801], ["H", "2i", 0.3265, 0.9955, 0.2884], ["H", "2i", 0.284, 0.8292, 0.6272], ["H", "2i", 0.4425, 0.9523, 0.611], ["H", "2i", 0.3998, 0.2644, 0.9571], ["H", "2i", 0.4127, 0.4338, 0.4362], ["H", "2i", 0.4497, 0.8878, 0.874], ["H", "2i", 0.4622, 0.8066, 0.4945], ["Co", "1a", 0, 0, 0], ["C", "2i", 0.0249, 0.6738, 0.5689], ["C", "2i", 0.0476, 0.159, 0.243], ["C", "2i", 0.0446, 0.7462, 0.8482], ["C", "2i", 0.057, 0.1937, 0.3793], ["C", "2i", 0.1118, 0.5778, 0.6539], ["C", "2i", 0.1225, 0.6112, 0.7947], ["C", "2i", 0.215, 0.5106, 0.8782], ["C", "2i", 0.2289, 0.9362, 0.2554], ["C", "2i", 0.3209, 0.439, 0.1011], ["C", "2i", 0.3269, 0.4866, 0.2356], ["C", "2i", 0.4023, 0.3038, 0.0611], ["C", "2i", 0.4115, 0.3977, 0.3306], ["C", "2i", 0.42, 0.8367, 0.6035], ["C", "2i", 0.4869, 0.2173, 0.1568], ["C", "2i", 0.4918, 0.2613, 0.2935], ["O", "2i", 0.0548, 0.7835, 0.9752], ["O", "2i", 0.1064, 0.1983, 0.7192], ["O", "2i", 0.123, 0.0362, 0.1791], ["O", "2i", 0.2211, 0.0431, 0.869], ["O", "2i", 0.3713, 0.2014, 0.7356]], "relaxed_in": "r²SCAN+rVV10", "starting_structure": "a measured one from the Crystallography Open Database"}, "ground_state": {"method": "r²SCAN+rVV10", "program": "dft", "energy_above_hull_meV_per_atom": 310, "magnetic_order": "ferromagnetic", "kind_of_order_is_decided_in_this_method": false}, "notes_on_the_results": {"notes": ["Every transition is moved up by 1.37 eV, which makes the least direct gap 2.73 eV, as in HSE06. The band gap in HSE06 is 2.68 eV, and without phonons nothing is absorbed between the two.", "The transition across r²SCAN+rVV10's least direct gap, at the zone-boundary point k = (0, 0.5, 0), is forbidden or nearly so: its Kane energy 2|p|²/m is under 0.01 eV. The first transition at that point whose mean Kane energy is 1 eV or more lies 1.26 eV higher.", "Direct absorption that is under 1 per μm, but can still matter in a thick piece, begins at the least direct gap of 2.73 eV.", "Some polarisation reaches 1 per μm at 2.94 eV, and at 3.46 eV all of them do, a spread of 0.52 eV. The first polarisation lies at 41° from b and the last at 26° from c, 72° apart. In between, the strongest absorption falls back to 0.33 per μm, at 3.18 eV.", "Up to 10 eV, the mean ε₂, smoothed by 0.1 eV, has peaks of 4.5 at 4.1 eV, 2.9 at 6.1 eV and 3.7 at 7.0 eV.", "The mean index rises by 0.0892 from 656 to 486 nm, for an Abbe number of 10.3, which doesn't count, since the crystal absorbs at or near those wavelengths.", "Sunlight (AM1.5G) offers 4.2 mA/cm² above the band gap of 2.68 eV, of which a film 500 nm thick on a mirror, with no reflection at its front, absorbs 1.8 by direct transitions. With only the radiative loss of a perfect absorber with that gap, a film's efficiency would be 3.8%. That is as uncertain as the absorption near the edge.", "The shift exceeds the gap that it corrects, so the strength of the absorption near the edge is uncertain. Where that absorption is strong, the index is uncertain too, even at long wavelengths. In a magnet one shift for all transitions is crude, and those within an ion's own shell, which colour many such crystals, are missing.", "The remaining notes are on the crystal's structure and ground state.", "Its volume ends 6% smaller than in the measured structure from which it began. The calculation leaves out thermal and zero-point expansion.", "The magnetic order is undecided, since the lowest states are too close to rank with confidence. The spins lie 8.1 Å or more apart and hardly couple, so they would be paramagnetic at all but the lowest temperatures."]}, "run_times": {"this_property": ["HSE06 single point with band energies (75 atoms, 12 k-points, bands at 6 k-points, spin-polarised): 2.6 min on 32 vCPUs (Intel Xeon).", "r²SCAN+rVV10 single point with independent-particle optics (75 atoms, 64 k-points, 303 bands, k·p interpolation between the k-points, spin-polarised): 9.6 min on 16 vCPUs (Intel Xeon).", "r²SCAN+rVV10 single point with independent-particle optics (75 atoms, 64 k-points, 1 k-point for the optics, 94 empty bands, spin-polarised): 5.7 min on 16 vCPUs (Intel Xeon).", "Together these used 5.5 vCPU-hours."]}}